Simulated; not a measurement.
{"formula": "InSbO4", "space_group": "P2_1/c", "property": "point defect", "of": {"defect": "F on O's site", "site": ["O", "4e", 0.1712, 0.1714, 0.3686]}, "method": {"name": "HSE06 supercell at one k-point, with the atoms held where r²SCAN left them after a search in PBEsol, and corrected for its size", "program": "VASP 6.6.1, with our DFT code for the band gap and the permittivities, and pydefect 0.10.1 for the correction"}, "notes": ["Charges from +1 to −1 were calculated, in a supercell of 72 atoms whose images lie 9.6 Å apart. There, at one mean-value k-point, away from Γ, VASP relaxed twelve defect structures with PBEsol, and then, with r²SCAN, the best at each charge that the defect held. A relaxation stops, often at its first step in the second functional, once it is predicted to gain under 4 meV more in the first or 8 meV in the second, and that gain is counted. One that runs out of steps may have up to 50 meV left. The size correction (after Kumagai and Oba) uses a static permittivity of 9.8 to 13.0 by axis. Of two sites it is on the one that is lowest at a charge of +1, by 0.23 eV in PBEsol. Its other charges were started only there, and on another site its levels may differ.", "Only the nearest neighbours are listed, so longer bonds may be left out.", "The remaining notes are on the crystal's structure and ground state.", "The gap of an oxide of Zn, Cd, In or tetravalent Sn in r²SCAN is often half the real one."], "caution": "Some of these results are doubtful; see the notes after them.", "structure": {"cell": {"a": 5.754, "b": 4.802, "c": 5.691, "beta": 111.22}, "sites": [["In", "2a", 0, 0, 0], ["Sb", "2d", 0.5, 0, 0.5], ["O", "4e", 0.1712, 0.1714, 0.3686], ["O", "4e", 0.3631, 0.7141, 0.6737]], "relaxed_in": "r²SCAN", "starting_structure": "a calculated one from the Alexandria database"}, "values": {"host_band_gap_eV": 2.74, "stable_charges": [1, 0], "transition_levels": [{"charges": "+1/0", "above_valence_band_eV": 2.71, "below_conduction_band_eV": 0.02, "kind": "shallow donor"}]}, "ground_state": {"method": "r²SCAN", "program": "our DFT code", "energy_above_hull_meV_per_atom": 0, "magnetic_order": "none"}, "notes_on_the_results": {"notes": ["VASP then ran HSE06 on two of the defect's structures and on the perfect cell, with the atoms held. Those are the states that were stable in r²SCAN or might become so, and the hybrid hasn't tested any other charge. The valence-band top is the perfect cell's highest level, moved by r²SCAN's step from its k-point to the true top, and the gap of 2.7 eV is HSE06's by our DFT code. These values leave out spin–orbit coupling, which hardly changes the ground state's gap.", "As the Fermi level rises through the gap, the defect's charge goes from +1 to 0. (+1/0) is shallow: no deeper state of its electron was found, and a hydrogen-like model with a calculated band mass of 0.24 free-electron masses binds it by roughly 0.024 eV. No negative state was found to be stable in the gap.", "Counting from the valence-band top, the study from r²SCAN's energies, in the same gap, has (+1/0) shallow, about 0.024 eV from the conduction-band bottom by a hydrogen-like model.", "At a charge of +1, it has 1 Sb at 2.08 Å and 2 In at 2.25 Å, where O had 1 Sb at 1.95 Å and 2 In at 2.13 Å.", "In HSE06 some of the charge is in a band at a charge of 0, so that state is left out.", "At a charge of −1 the extra electrons spread widely from each of the search's usual starting structures that settled in PBEsol, whose conduction band lies too low. So four distorted starting structures were relaxed again at a k-point where that band lies 0.91 eV higher. The lowest structure that kept those electrons localised was relaxed in r²SCAN at the usual k-point, and kept them there too.", "These further numbers aren't settled. A state at a charge of 0 isn't counted, since some of the charge is in a band. If it is counted, then by HSE06's own states, at +1 and 0, (+1/0) lies 0.56 eV inside the conduction band. The energy of so spread an electron depends on the cell. At its one k-point, the perfect crystal's lowest empty level lies 0.95 eV above the conduction-band bottom, and the electron gains up to 0.15 eV by exchange with itself.", "A shallow level's depth isn't the hybrid's own, since the model takes its mass and permittivity from the study in r²SCAN. HSE06 often makes so wide a gap too narrow, by a few tenths of an eV or, in the widest, by over 2 eV, so levels may lie further from one edge or both than is given, and one just inside the true gap may be missed."], "on_the_method": {"known_error": "Twenty donors' levels were 0.13 eV from measured ones on average, but the eight deeper than 0.1 eV were 0.3 off and the worst 1.2."}}, "run_times": {"this_property": ["Our DFT code, r²SCAN single point (12 atoms, 64 k-points): 11 s on 4 vCPUs (AMD EPYC).", "Our DFT code, HSE06 single point (12 atoms, 64 k-points): 28 s on 16 vCPUs (AMD EPYC).", "Our DFT code, r²SCAN single point with band energies (12 atoms, 126 k-points, bands at 4 k-points): 13 s on 4 vCPUs (AMD EPYC).", "Our DFT code, r²SCAN DFPT Γ-point phonons, permittivity and Born charges with their ground state (12 atoms, 96 k-points, further k-points of its own for the field's response): 83 s on 16 vCPUs (AMD EPYC).", "pydefect, finite-size charge corrections, 14 runs: 2 to 3 s each on 4 vCPUs, summing to 30 s.", "Its runs, timed or not, include those on the perfect crystal, and the semilocal search for the defect's structures."]}}